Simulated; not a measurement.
{"formula": "AgInO2", "space_group": "P6_3/mmc", "property": "electric field gradients and quadrupole couplings", "method": {"name": "r²SCAN", "program": "dft", "known_error": "In our tests on 74 crystals, 83 quadrupole couplings of various elements lay typically 10% from the measured ones, and within 25% four times in five, though small ones can be far off."}, "notes": ["The gradients are for atoms at rest. Vzz is the tensor's principal value of largest size. A coupling is the size of eQVzz/h, for the isotope's tabulated quadrupole moment Q (Stone, IAEA, INDC(NDS)-0833, 2021).", "Spin–orbit coupling is left out, which can move the gradients at and beside In. In our tests it moved some heavy elements' by next to nothing, and Bi's in Bi₂Se₃ by over half.", "The remaining notes are on the crystal's structure and ground state.", "r²SCAN puts Cu's and Ag's filled d levels too high, so such a compound's gap is typically 0.8 to 1.5 eV too narrow, and can close."], "structure": {"cell": {"a": 3.284, "c": 12.636}, "sites": [["Ag", "2c", "1/3", "2/3", 0.25], ["In", "2a", 0, 0, 0], ["O", "4f", "1/3", "2/3", 0.0851]], "relaxed_in": "r²SCAN", "starting_structure": "a calculated one from the Open Quantum Materials Database"}, "values": {"sites": {"Ag": {"Vzz_1e21_V_per_m2": -19.5, "asymmetry": 0.0}, "In": {"Vzz_1e21_V_per_m2": 7.25, "asymmetry": 0.0, "Vzz_axis": "along c", "isotope": "115In", "quadrupole_coupling_size_MHz": 135, "highest_NQR_line_MHz": 22.5}, "O": {"Vzz_1e21_V_per_m2": 2.67, "asymmetry": 0.0, "isotope": "17O", "quadrupole_coupling_size_MHz": 1.65, "highest_NQR_line_MHz": 0.496}}}, "ground_state": {"method": "r²SCAN", "program": "dft", "energy_above_hull_meV_per_atom": 0, "magnetic_order": "none"}, "notes_on_the_results": {"notes": ["By Löwdin's projections, In's p orbital along the axis of Vzz holds 0.41 electrons, and the two across it 0.39 each on average. These counts move charge from anions to cations, so they compare only between sites with like neighbours, and to about 0.03 electron. In our tests an imbalance of under 0.2 electron followed the gradient poorly."]}, "run_times": {"this_property": ["r²SCAN single point with electric field gradients (8 atoms, 363 k-points): 5 s on 4 vCPUs (AMD EPYC).", "r²SCAN single point (8 atoms, 363 k-points): 6 s on 4 vCPUs (AMD EPYC).", "Together these used 44 vCPU-seconds."]}}